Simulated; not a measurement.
{"formula": "Pb7O4(BO3)Br3", "space_group": "C2/c", "property": "the band gap in LAK, TASK, mTASK or HLE17, semilocal stand-ins for a hybrid", "method": {"name": "a meta-GGA made for gaps, starting from the crystal as relaxed in r²SCAN", "program": "VASP 6.6.1", "settings": {"functional": "mTASK"}, "run_in": "mTASK", "in_general": "Each meta-GGA is self-consistent on the ground state's structure and magnetic order, without spin–orbit coupling. Against measured gaps, our mean signed errors for s–p semiconductors and for insulators over 4.5 eV were: TASK +0.1 and −0.5 eV, mTASK +0.4 and +0.5, LAK −0.2 and −2.4, HLE17 −0.3 and −1.7, and r²SCAN −0.6 and −2.5. All were low for oxides with empty d shells, and TASK averaged −0.7 in oxides and fluorides. VASP gives the levels, and our own scripts find the band edges. Any check in GPAW calls Libxc through a wrapper of our own for LAK and HLE17, and makes some of its PAW files afresh.", "caveats": ["With Tl, Pb or Bi, mTASK's gaps lay 1.0 eV over the measured ones on average in our six tests, partly for want of spin–orbit coupling."]}, "notes": ["With Tl, Pb or Bi, mTASK's gaps lay 1.0 eV over the measured ones on average in our six tests, partly for want of spin–orbit coupling."], "structure": {"cell": {"a": 16.476, "b": 8.943, "c": 21.545, "beta": 98.27}, "sites": [["Pb", "8f", 0.0316, 0.1526, 0.9477], ["Pb", "8f", 0.0387, 0.2394, 0.1138], ["Pb", "8f", 0.1109, 0.461, 0.5147], ["Pb", "8f", 0.115, 0.368, 0.6816], ["Pb", "8f", 0.1424, 0.2312, 0.283], ["Pb", "8f", 0.1885, 0.0654, 0.5773], ["Pb", "8f", 0.2315, 0.1677, 0.8543], ["B", "8f", 0.2173, 0.0039, 0.7143], ["O", "8f", 0.0155, 0.3468, 0.0187], ["O", "8f", 0.065, 0.0445, 0.0496], ["O", "8f", 0.1019, 0.2614, 0.5884], ["O", "8f", 0.1424, 0.4222, 0.1234], ["O", "8f", 0.1901, 0.1066, 0.1717], ["O", "8f", 0.2289, 0.031, 0.2776], ["O", "8f", 0.2317, 0.1463, 0.6945], ["Br", "4c", 0.25, 0.25, 0], ["Br", "4e", 0, 0.9641, 0.25], ["Br", "8f", 0.0737, 0.4627, 0.8491], ["Br", "8f", 0.1694, 0.1397, 0.4152]], "relaxed_in": "r²SCAN", "starting_structure": "a measured one from the Crystallography Open Database"}, "values": {"band_gap_in_mTASK_in_eV": 3.62, "excess_of_the_least_direct_gap_over_the_band_gap_in_mTASK_in_eV": 0}, "notes_on_the_results": {"notes": ["Band gap in mTASK, by VASP, on the structure that r²SCAN gave: 3.62 eV, direct, at Γ.", "Band gap in r²SCAN itself, by our DFT code in the ground state: 2.31 eV, indirect, from a point near k = (0.13, 0.4, 0) to Γ. Here k is in the reciprocal axes of the conventional cell."]}, "run_times": {"this_calculation": ["VASP, mTASK ground state and band-edge search (72 atoms, 9 k-points): 6.2 h on 16 vCPUs (AMD EPYC)."]}}